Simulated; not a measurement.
{"series": "on hydroxylated monoclinic HfO₂(-111), with 2.3 terminal OH and 2.3 bridging OH per nm²: VL₄ binds at O–H and loses L as HL", "what_changes": "the ligand L", "about": "These values are gathered from the members' own records, and the series may have further members that aren't given here. A pair of members is compared in the methods that have both. The methods disagree on it if two put it in opposite orders, each by more than any stated margin, and it's otherwise too close to tell if one is within that margin. Signs are counted likewise. A percentage is null where the mean size is within the margin. Agreement between methods doesn't show that they're right.", "quantities": [{"quantity": "the largest rise on the whole way from the reactants to the products, any desorption included, in eV", "methods_and_checks": ["Plane-wave PAW DFT on slabs in the DFT code, with no zero-point terms. A learned potential proposed the structures, r²SCAN+rVV10 converged them, and any other method is a single point on those. This sort of step missed our check against measurements. Against 4 measured apparent activation energies, of silanes with silica's OH and of water with Al–CH₃, with zero-point terms added, r²SCAN+rVV10 was off by 0.27 eV on average (31% of their mean size), and too low in 2. On the same structures the error was 0.26 eV (30%) in HSE06-D3(BJ), 0.28 eV (33%) in rev-vdW-DF2, 0.48 eV (56%) in RPBE. Of 5 differences over 0.3 eV between those cases, r²SCAN+rVV10 had the right sign in 3, and was off by 0.45 eV (55%) on average. One reference was measured in supercritical CO₂, and one is our slope through two measured rates. No barrier of a metal precursor, or on a nitride, was checked. As a rough test of energies, one molecule's ligand exchanges in r²SCAN+rVV10 released this share of a whole cycle's measured heat, which includes the film's condensation: 72% for Al₂O₃. RPBE has no dispersion term, so can put a state that dispersion binds, as it does a large adsorbed molecule, far too high. The methods' agreement is therefore also counted without it."], "members": [{"member": "Cl", "note": "No saddle was found. Its own record lists a doubt. Its path starts with one bond already parted, for which no saddle was located. Its largest rise ends at a product far above its lowest.", "r²SCAN+rVV10": 2.17, "HSE06-D3(BJ)": 2.25, "rev-vdW-DF2": 1.75, "RPBE": 0.62}, {"member": "NMe₂", "note": "Its own record lists a doubt. Its largest rise ends at a product far above its lowest.", "r²SCAN+rVV10": 0.65, "HSE06-D3(BJ)": 0.53, "rev-vdW-DF2": 0.48, "RPBE": 1.47, "ωB97M-V": 0.67}], "agreement": {"margin": 0.03, "all methods but RPBE": {"on_each_member's_sign": {"agree": 2, "disagree": 0}, "on_each_pair's_order": {"agree": 1, "disagree": 0}}, "all methods": {"on_each_member's_sign": {"agree": 2, "disagree": 0}, "on_each_pair's_order": {"agree": 0, "disagree": 1}}, "HSE06-D3(BJ) against r²SCAN+rVV10": {"on_each_member's_sign": {"agree": 2, "disagree": 0}, "on_each_pair's_order": {"agree": 1, "disagree": 0}, "mean_difference": -0.02, "mean_absolute_difference_as_percent_of_the_mean_size": 7.1, "mean_absolute_difference_in_changes_between_members_as_percent_of_their_mean_size": 13.2}, "rev-vdW-DF2 against r²SCAN+rVV10": {"on_each_member's_sign": {"agree": 2, "disagree": 0}, "on_each_pair's_order": {"agree": 1, "disagree": 0}, "mean_difference": -0.295, "mean_absolute_difference_as_percent_of_the_mean_size": 20.9, "mean_absolute_difference_in_changes_between_members_as_percent_of_their_mean_size": 16.4}, "RPBE against r²SCAN+rVV10": {"on_each_member's_sign": {"agree": 2, "disagree": 0}, "on_each_pair's_order": {"agree": 0, "disagree": 1}, "mean_difference": -0.365, "mean_absolute_difference_as_percent_of_the_mean_size": 84.0, "mean_absolute_difference_in_changes_between_members_as_percent_of_their_mean_size": 155.9}}}, {"quantity": "the reaction energy, in eV", "methods_and_checks": ["Plane-wave PAW DFT on slabs in the DFT code, with no zero-point terms. A learned potential proposed the structures, r²SCAN+rVV10 converged them, and any other method is a single point on those. This sort of step missed our check against measurements. Against 4 measured apparent activation energies, of silanes with silica's OH and of water with Al–CH₃, with zero-point terms added, r²SCAN+rVV10 was off by 0.27 eV on average (31% of their mean size), and too low in 2. On the same structures the error was 0.26 eV (30%) in HSE06-D3(BJ), 0.28 eV (33%) in rev-vdW-DF2, 0.48 eV (56%) in RPBE. Of 5 differences over 0.3 eV between those cases, r²SCAN+rVV10 had the right sign in 3, and was off by 0.45 eV (55%) on average. One reference was measured in supercritical CO₂, and one is our slope through two measured rates. No barrier of a metal precursor, or on a nitride, was checked. As a rough test of energies, one molecule's ligand exchanges in r²SCAN+rVV10 released this share of a whole cycle's measured heat, which includes the film's condensation: 72% for Al₂O₃. RPBE has no dispersion term, so can put a state that dispersion binds, as it does a large adsorbed molecule, far too high. The methods' agreement is therefore also counted without it."], "members": [{"member": "Cl", "note": "Its own record lists a doubt. Its largest rise ends at a product far above its lowest.", "r²SCAN+rVV10": -2.05, "HSE06-D3(BJ)": -2.34, "rev-vdW-DF2": -1.66, "RPBE": -0.62}, {"member": "NMe₂", "note": "Its own record lists a doubt. Its largest rise ends at a product far above its lowest.", "r²SCAN+rVV10": -2.66, "HSE06-D3(BJ)": -2.8, "rev-vdW-DF2": -2.19, "RPBE": -0.22, "ωB97M-V": -2.8}], "agreement": {"margin": 0.03, "all methods but RPBE": {"on_each_member's_sign": {"agree": 2, "disagree": 0}, "on_each_pair's_order": {"agree": 1, "disagree": 0}}, "all methods": {"on_each_member's_sign": {"agree": 2, "disagree": 0}, "on_each_pair's_order": {"agree": 0, "disagree": 1}}, "HSE06-D3(BJ) against r²SCAN+rVV10": {"on_each_member's_sign": {"agree": 2, "disagree": 0}, "on_each_pair's_order": {"agree": 1, "disagree": 0}, "mean_difference": -0.215, "mean_absolute_difference_as_percent_of_the_mean_size": 9.1, "mean_absolute_difference_in_changes_between_members_as_percent_of_their_mean_size": 24.6}, "rev-vdW-DF2 against r²SCAN+rVV10": {"on_each_member's_sign": {"agree": 2, "disagree": 0}, "on_each_pair's_order": {"agree": 1, "disagree": 0}, "mean_difference": 0.43, "mean_absolute_difference_as_percent_of_the_mean_size": 18.3, "mean_absolute_difference_in_changes_between_members_as_percent_of_their_mean_size": 13.1}, "RPBE against r²SCAN+rVV10": {"on_each_member's_sign": {"agree": 2, "disagree": 0}, "on_each_pair's_order": {"agree": 0, "disagree": 1}, "mean_difference": 1.93, "mean_absolute_difference_as_percent_of_the_mean_size": 82.2, "mean_absolute_difference_in_changes_between_members_as_percent_of_their_mean_size": 165.6}}}]}